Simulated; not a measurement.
{"formula": "ErPdIn", "space_group": "P-62m", "property": "Bader charges", "method": {"name": "r²SCAN, with Bader's analysis of the density", "program": "our DFT code", "known_error": "In our tests on ten compounds of lanthanides with 4f in the core, our DFT code's charge on the lanthanide was 0.03 to 0.08 e higher than VASP's, and no other element's differed by more."}, "notes": ["Sites are numbered by element in the order of the structure's list, and are given only where an element's atoms differ by 0.05 e or more.", "A Bader charge is not an oxidation state: in a salt it's usually smaller, and in an alloy it also counts how the atoms share the space.", "Our own script averages the atoms' charges, and gives any maximum of the density on a bond between two like atoms of a non-metal or metalloid to those atoms.", "Electrons between the atoms, as in an electride, count as an atom's unless the density has a maximum there.", "The remaining notes are on the crystal's structure and ground state.", "Er is calculated as trivalent, with its 4f electrons held in the core, so their moment and levels are left out. Its PAW file is pslibrary's, regenerated with an added f projector that was set by agreement with VASP."], "caution": "The crystal's structure or ground state is in some doubt; see the notes after the results.", "values": {"mean_charges_e": {"Er": 1.6, "Pd": -1.38, "In": -0.21}, "charges_of_unlike_sites_e": {"Pd1": -1.15, "Pd2": -1.5}, "mean_basin_volumes_Å3": {"Er": 16.4, "Pd": 24.2, "In": 22.9}}, "structure": {"cell": {"a": 7.653, "c": 3.757}, "sites": [["Er", "3f", 0.4069, 0, 0], ["Pd", "1a", 0, 0, 0], ["Pd", "2d", "1/3", "2/3", 0.5], ["In", "3g", 0.7387, 0, 0.5]], "relaxed_in": "r²SCAN", "starting_structure": "a calculated one from the Materials Project"}, "ground_state": {"method": "r²SCAN", "program": "our DFT code", "energy_above_hull_meV_per_atom": 0, "magnetic_order_without_4f_moments": "none"}, "notes_on_the_results": {"notes": ["The remaining notes are on the crystal's structure and ground state.", "Learned potentials relaxed some other structures of this formula and put them higher, and DFT didn't calculate them, so one may still be lower."]}, "run_times": {"this_property": ["Our DFT code, r²SCAN single point with Bader charges (9 atoms, 637 k-points): 36 s on 4 vCPUs (AMD EPYC)."]}}